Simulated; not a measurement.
{"formula": "Li2SO4·H2O", "space_group": "P2_1", "property": "the electronic and static permittivities, Born charges and optical vibrations at Γ", "method": {"name": "the dielectric response, starting from the crystal as relaxed in PBEsol", "program": "our DFT code", "run_in": "PBEsol", "as_run": ["Our DFT code calculated the response to a field and the vibrations at Γ by perturbation theory in PBEsol, for the relaxed crystal."], "by_quantity": ["birefringence: PBEsol, of the electrons alone, at long wavelengths; in size", "refractive index: PBEsol, of the electrons alone, at long wavelengths"], "in_general": "Perturbation theory gives the electronic permittivity and, except in most magnets, the Born charges. Where it can't take the ground state's functional, another stands in. Harmonic vibrations give the ions' part. Against measurements, r²SCAN's electronic permittivity was typically 5% off (HSE06's 2%), at worst 31% high or 66% low, and the top frequency 3%. Across 120 crystals, r²SCAN's static permittivity was typically 4% off below 20, and 21% above. Our DFT code gives the electrons' response and force constants. A repeat uses VASP. Our own scripts take slopes where runs give only forces or Berry phases, impose symmetry and sum rules, find the modes, and apply Gonze and Lee's formulas."}, "notes": ["Our DFT code calculated the response to a field and the vibrations at Γ by perturbation theory in PBEsol, for the relaxed crystal."], "structure": {"cell": {"a": 5.488, "b": 4.803, "c": 8.179, "beta": 106.74}, "sites": [["Li", "2a", 0.0635, 0, 0.3948], ["Li", "2a", 0.1989, 0.514, 0.0076], ["H", "2a", 0.4739, 0.8623, 0.3198], ["H", "2a", 0.4897, 0.6111, 0.5413], ["S", "2a", 0.2071, 0.0159, 0.7906], ["O", "2a", 0.0658, 0.1258, 0.6192], ["O", "2a", 0.0987, 0.1395, 0.9218], ["O", "2a", 0.1754, 0.7078, 0.7904], ["O", "2a", 0.4169, 0.9367, 0.4156], ["O", "2a", 0.479, 0.0934, 0.8279]], "relaxed_in": "PBEsol", "starting_structure": "a measured one from the Crystallography Open Database"}, "values": {"electronic_permittivity": 2.29, "static_permittivity": 5.1, "refractive_index": 1.512, "birefringence": 0.039, "lowest_optical_vibration_at_Γ_in_cm⁻¹": 81, "highest_vibration_at_Γ_without_the_longitudinal_shift_in_cm⁻¹": 3409, "highest_vibration_at_Γ_with_the_longitudinal_shift_in_cm⁻¹": 3432}, "notes_on_the_results": {"notes": ["Electronic permittivity ε∞, with the ions held: 2.34 along b, and from 2.22 to 2.29 in the plane of a and c, with a mean of 2.29. Well below the gap and above the vibrations, the mean gives a refractive index of 1.512, and the birefringence is 0.039.", "Born charges in e, as means over directions, with their range over an element's sites: Li +1.05 to +1.10, H +0.56 to +0.58, S +3.34, O −1.40 to −1.06.", "Static permittivity, with the ions free and the cell held: 6.24 along b, and from 4.19 to 4.93 in the plane of a and c, with a mean of 5.12. Of the 2.83 that the ions add to the mean, 0.34 comes from the vibration at 348 cm⁻¹ (kinetic energy 75% Li and 25% O). The lowest vibration that adds 0.1 or more is at 81 cm⁻¹ (85% O), and adds 0.19. The polar vibrations' mean frequency, weighted by what each adds and taken over inverse squares, is 209 cm⁻¹.", "Optical vibrations at Γ, without the longitudinal shift, run from 81 to 3409 cm⁻¹, and number 57. The lowest one's kinetic energy is 85% O, and the highest one's 93% H. With the field that a long polar wave brings, the highest frequency in any direction is 3432 cm⁻¹."]}, "run_times": {"this_calculation": ["Our DFT code, PBEsol DFPT Γ-point phonons, permittivity and Born charges with their ground state (20 atoms, 48 k-points): 3.9 min on 16 vCPUs (Intel Xeon)."]}}